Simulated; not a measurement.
{"formula": "Nb3Te2Se2", "space_group": "P6_3/m", "property": "random alloy", "of": {"alloy": "Nb3(Te1-xSex)4", "x": 0.5}, "method": {"name": "r²SCAN+rVV10 on a special quasirandom cell of 56 atoms, at 0 K and without the entropy of mixing", "program": "The DFT code, and icet 4.0 for the arrangement", "known_error": "We have no test on such alloys, and in our tests on eight alloys of two metals, the mixing energy missed the measured or fitted one by 17 meV per atom on average, and by 48 in Cu–Au."}, "notes": ["Neither end member was found to have moments, and the cell was calculated without spin.", "The distances are means over each shared site's 4 or 6 nearest atoms.", "Te is spread evenly over 2 kinds of site, though real atoms may prefer one.", "The formation energy is relative to bcc Nb, trigonal Se and trigonal Te."], "values": {"mixing_energy_meV_per_atom": 23.5, "interaction_parameter_eV_per_shared_site": 0.165, "formation_energy_eV_per_atom": -0.772, "density_g_per_cm3": 6.88, "volume_Å3_per_atom": 23.86, "volume_above_vegards_law_percent": 0.3, "mean_nearest_neighbour_distances_Å": {"Nb–Te": 2.83, "Nb–Se": 2.7}}, "structure": {"cell": {"a": 10.392, "c": 3.571}, "sites": [["Nb", "6h", 0.4881, 0.1041, 0.25], [{"Te": 0.5, "Se": 0.5}, "2c", "1/3", "2/3", 0.25], [{"Te": 0.5, "Se": 0.5}, "6h", 0.3377, 0.2763, 0.25]], "relaxed_in": "r²SCAN+rVV10", "starting_structure": "one between the relaxed Nb3Te4 and Nb3Se4, both begun in the structure of Nb3Te4, which is a measured one from the Crystallography Open Database"}, "ground_state": {"method": "r²SCAN+rVV10", "program": "dft", "energy_above_hull_meV_per_atom": 24}, "notes_on_the_results": {"notes": ["The mixing energy takes the end members on the cell's own k-points, and would be 22.9 meV per atom with them on their usual meshes. In our tests on small cells of metals, the k-points left errors of up to 4 meV per atom in the mixing energy.", "The structure is the supercell's average, in Nb3Te4's symmetry, and the atoms lie up to 0.21 Å from its sites. A learned potential took the relaxation's first steps, and DFT finished it."]}, "run_times": {"this_property": ["r²SCAN+rVV10 single point, 5 runs (14 atoms): from 16 s to 55 s (both of those: 160 k-points, spin-polarised, light settings) on 4 vCPUs, summing to 3.0 min.", "r²SCAN+rVV10 relaxation (14 atoms, 160 k-points, 6 steps): 4 s on one H100 GPU.", "r²SCAN+rVV10 single point with band energies (14 atoms, 176 k-points, bands at 80 k-points): 14 s on 16 vCPUs (AMD EPYC).", "r²SCAN+rVV10 single point with density of states (14 atoms, 72 k-points, 576-point k-mesh for the density of states): 21 s on 4 vCPUs (Intel Xeon 6975P-C).", "r²SCAN+rVV10+SOC single point with density of states (14 atoms, 72 k-points, 576-point k-mesh for the density of states): 1.9 min on 16 vCPUs (AMD EPYC).", "The learned potential PET-MAD, first guess at the structure, which DFT may not use (14 atoms): 10 s on 4 vCPUs (Intel Xeon).", "r²SCAN+rVV10 single point, 2 runs (14 atoms): 15 s (160 k-points, light settings) and 22 s (63 k-points, spin-polarised) on 4 vCPUs (AMD EPYC).", "r²SCAN+rVV10 single point, 6 runs: from 9 s (14 atoms, 160 k-points, spin-polarised, light settings) to 2.6 min (56 atoms, 80 k-points) on 16 vCPUs (AMD EPYC), summing to 4.2 min.", "r²SCAN+rVV10 relaxation, 2 runs: 13 s (14 atoms, 176 k-points, 7 steps) and 4.1 min (56 atoms, 48 k-points, 6 steps) on 16 vCPUs (AMD EPYC).", "r²SCAN+rVV10 single point with band energies (14 atoms, 176 k-points, bands at 122 k-points): 18 s on 16 vCPUs (AMD EPYC).", "The learned potential PET-MAD, relaxations of the shaken end members, with the choice of their supercell (56 atoms): 29 s on 4 vCPUs (Intel Xeon).", "icet and the learned potential PET-MAD, search for a special quasirandom structure, and its relaxation to start DFT from (56 atoms): 49 s on 4 vCPUs (Intel Xeon).", "Together these used 3.3 vCPU-hours and 4 s of an H100.", "Of these, the runs added for a random alloy's supercell (methods run: r²SCAN+rVV10, a learned potential) used 2.7 vCPU-hours and 4 s of an H100.", "A calculation may also rest on runs that weren't added for it.", "Its runs, timed or not, include those on its pure end members."]}}